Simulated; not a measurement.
{"title": "Oxidant's insertion, on α-cristobalite SiO₂(101) with 4.9 single silanols per nm²: first SiMe₃(NMe₂) binds at O–H and loses NMe₂ as HNMe₂; and in this step N₂O puts one oxygen into the grafted atom's bond to Me", "sort": "oxidant's insertion", "process": "Steps of this sort occur in a co-reactant's half-cycle of atomic layer deposition. These molecules and this surface are one of many combinations that were calculated for comparison, and need not be a working process.", "equation": "O–SiMe₃* + N₂O → O–SiMe₂(OMe)* + N₂", "notation": "A star marks what is bound to the surface. The atoms before a grafted atom count the surface's hydrogens that its ligands have taken, and it may be bonded to more. Me is methyl and NMe₂ is dimethylamido.", "surface": "α-cristobalite SiO₂(101) with 4.9 single silanols per nm², carrying the product of O–H* + SiMe₃(NMe₂) → O–SiMe₃* + HNMe₂. Its Si atom is bonded to one O of the face's own", "molecules": ["SiMe₃(NMe₂), (dimethylamino)trimethylsilane (DMATMS)", "N₂O, nitrous oxide"], "series": [{"series": "on α-cristobalite SiO₂(101) with 4.9 single silanols per nm²: first a precursor of Si binds at O–H and loses NMe₂ as HNMe₂; and in this step N₂O puts one oxygen into the grafted atom's bond to Me", "what_changes": "the rest of the precursor", "here": "SiMe₃(NMe₂)"}, {"series": "on α-cristobalite SiO₂(101) with 4.9 single silanols per nm²: first SiMe₃(NMe₂) binds at O–H and loses NMe₂ as HNMe₂; and in this step a molecule puts one oxygen into the grafted atom's bond to Me", "what_changes": "the molecule", "here": "N₂O"}], "method": {"slab": "The slab was cut from the bulk crystal, with two sheets of tetrahedra. Its lowest layers are held at the bulk's places, and their cut bonds are capped with H. Its top was annealed with the learned potential PET-MAD-S 1.6, and r²SCAN+rVV10 then chose among several forms. The cell has r²SCAN+rVV10's own lattice constants. For this record DFT relaxed all but the 40 held atoms of the slab's 124 (Si₃₃C₃H₂₄O₆₄), in a periodic cell of 12.86 by 12.86 Å at 99° (1.63 nm²) that is 27.5 Å high.", "dft": "Plane-wave PAW DFT in our DFT code, with a cutoff of 540 eV (around which the plane waves fade out), the Γ point alone, Gaussian smearing of 0.01 eV and a dipole correction. Each gas is one molecule in a box, at the same cutoff. Structures were converged on r²SCAN+rVV10's own forces, to 0.03 eV/Å unless a doubt says otherwise, by our optimiser, in which a learned potential only chooses the next point. Each energy is then a single point with a search for lower electronic states, magnetic ones included. The values in HSE06-D3(BJ), rev-vdW-DF2, RPBE and ωB97M-V are such single points on r²SCAN+rVV10's structures, and not those methods' own minima or saddles. RPBE has no dispersion term, so can put a state that dispersion binds, as it does a large adsorbed molecule, far too high.", "search": "Paths were searched with the potential PET-MAD (PET-MAD-S 1.6, learned from r²SCAN without spin), with D3(BJ) added. From 3 choices of reacting atoms it relaxed 276 poses with the bonds half made, tried to climb from 33 of them to saddles, and drove the bonds from 20 other starts, and found 21 paths, repeats included. A second learned potential made 168 further searches for saddles and relaxed 200 poses of the adsorbed gas. 8 of the lowest paths were then tried in DFT. The record gives one that runs downhill from the gas if there is one, and otherwise the lowest, preferring those without side reactions. Each saddle has a negative curvature in DFT, and was followed down on both sides. A lower path, or another reaction altogether, may exist. Any barrier between the gas and the path's start wasn't searched for in DFT.", "clusters": "A value “on a cluster” is the slab's in ωB97M-V, plus the named method's less ωB97M-V's on C3H10N2O2Si, which is cut from each structure around the reacting atoms, with H on its 1 cut bonds. A gas is its own cluster. Those runs are our DFT code's, all-electron and scalar-relativistic, with the functionals in x2c-TZVPPall with added diffuse functions, and with no counterpoise correction. CCSD(T) is on restricted Hartree–Fock orbitals, with a frozen core and frozen natural orbitals, in x2c-TZVPPall, and MP2 adds the step to x2c-QZVPPall with diffuse functions, without extrapolating. Whatever the cluster leaves out, such as most of a molecule's binding by dispersion, stays the hybrid's. As a test of the cut, the change from r²SCAN+rVV10 to ωB97M-V in the barrier differs by 0.02 eV between cluster and slab, or 1% of that value.", "zero_point_terms": "They are harmonic, from the vibrations of 17 atoms at and around the reacting bonds, with all the others held. Each is for r²SCAN+rVV10's own states, and needn't suit a method whose value is between others.", "warnings": "The optimiser's points go through the program's interface for dynamics, which can warn of a trajectory's energy whenever the search jumps to an unrelated structure. A real change of electronic state at a given structure shows against its single point, and is then listed as a doubt."}, "known_errors": ["This sort of step hasn't been checked against measurements. Where 17 of our saddles' energies from the gas were set against experiments, mostly for small molecules on silicon and metals, r²SCAN+rVV10 was off by 0.38 eV on average (70% of their mean size), and too low in 16. On the same structures the error was 0.30 eV (55%) in rev-vdW-DF2, 0.28 eV (51%) in RPBE.", "In 97 random steps of this kind, searched with one potential, a second search with twice the tries found a path more than 0.1 eV lower, or one with no barrier, in 16, where barriers averaged 0.9 eV. Three slower ones hadn't ended, and neither search can find a mechanism that wasn't among its routes.", "On our structures, mostly of non-metals, VASP's single points repeated 133 of r²SCAN+rVV10's barriers to 0.008 eV on average (1% of their mean size), and 159 reaction energies to 0.012 eV (1%). A finer k-mesh moved such values by under 0.01 eV on average (under 1%), and by 0.17 eV at most.", "Energies are electronic ones, extrapolated to no smearing, with no zero-point, thermal or entropy terms and no spin–orbit coupling. They hold for this slab and coverage, and the slab's size wasn't varied for this case."], "reacting_bonds": {"site_and_mechanism": "with the oxygen entering the bond", "bonds_to_form": ["Si112–O127", "C121–O127"], "bonds_to_break": ["Si112–C121", "O127–N126"]}, "outcome": "One saddle was found on the path.", "values": [{"quantity": "barrier", "definition": "The energy of the saddle less that of the path's start.", "eV": {"r²SCAN+rVV10": 2.66, "CCSD(T) on a cluster": 2.77, "HSE06-D3(BJ)": 2.93, "rev-vdW-DF2": 2.48, "RPBE": 2.71, "ωB97M-V": 2.77}, "agreement": "The slab's 4 methods with dispersion span 0.45 eV, or 17% of r²SCAN+rVV10's value.", "zero_point_term_to_add_eV": {"r²SCAN+rVV10": -0.07}}, {"quantity": "saddle's energy from the gas", "definition": "The energy of the saddle less that of the reactants apart. It's negative where the saddle lies below the gas's level.", "eV": {"r²SCAN+rVV10": 2.35, "CCSD(T) on a cluster": 2.44, "HSE06-D3(BJ)": 2.64, "rev-vdW-DF2": 2.25, "RPBE": 2.87, "ωB97M-V": 2.45}, "agreement": "The slab's 4 methods with dispersion agree on the sign, and span 0.39 eV, or 17% of r²SCAN+rVV10's value. RPBE, without dispersion, has the same sign as r²SCAN+rVV10.", "zero_point_term_to_add_eV": {"r²SCAN+rVV10": -0.04}}, {"quantity": "reverse barrier", "definition": "The energy of the saddle less that of the path's end.", "eV": {"r²SCAN+rVV10": 5.54, "CCSD(T) on a cluster": 6.23, "HSE06-D3(BJ)": 5.91, "rev-vdW-DF2": 5.26, "RPBE": 5.43, "ωB97M-V": 6.22}, "agreement": "The slab's 4 methods with dispersion span 0.96 eV, or 17% of r²SCAN+rVV10's value.", "zero_point_term_to_add_eV": {"r²SCAN+rVV10": -0.07}}, {"quantity": "largest rise", "definition": "Each method's own largest rise from one state to a later one, between the reactants and the products, among the states that it calculated. In r²SCAN+rVV10 it's from the path's start to the saddle.", "eV": {"r²SCAN+rVV10": 2.66, "CCSD(T) on a cluster": 2.77, "HSE06-D3(BJ)": 2.93, "rev-vdW-DF2": 2.48, "RPBE": 2.87, "ωB97M-V": 2.77}, "agreement": "The slab's 4 methods with dispersion span 0.45 eV, or 17% of r²SCAN+rVV10's value.", "zero_point_term_to_add_eV": {"r²SCAN+rVV10": -0.07}}, {"quantity": "adsorption energy", "definition": "The energy of the path's start less that of the reactants apart. It's negative where the gas binds, before it reacts. Only places near the reacting sites were searched.", "eV": {"r²SCAN+rVV10": -0.31, "CCSD(T) on a cluster": -0.33, "HSE06-D3(BJ)": -0.28, "rev-vdW-DF2": -0.24, "RPBE": 0.16, "ωB97M-V": -0.32}, "agreement": "The slab's 4 methods with dispersion agree on the sign, and span 0.08 eV, or 26% of r²SCAN+rVV10's value. RPBE, without dispersion, has the opposite sign to r²SCAN+rVV10.", "zero_point_term_to_add_eV": {"r²SCAN+rVV10": 0.03}}, {"quantity": "reaction energy", "definition": "The energy of the products apart less that of the reactants apart. It's negative where the step releases energy. The surface after was relaxed from this path's end, and may not be in its lowest form.", "eV": {"r²SCAN+rVV10": -3.04, "CCSD(T) on a cluster": -3.63, "HSE06-D3(BJ)": -3.11, "rev-vdW-DF2": -2.88, "RPBE": -2.67, "ωB97M-V": -3.62}, "agreement": "The slab's 4 methods with dispersion agree on the sign, and span 0.74 eV, or 24% of r²SCAN+rVV10's value. RPBE, without dispersion, has the same sign as r²SCAN+rVV10.", "zero_point_term_to_add_eV": {"r²SCAN+rVV10": 0.01}}, {"quantity": "reaction energy to the lowest product found", "definition": "The same equation's energy, to the lowest product of a separate search over sites and conformers, which a learned potential proposed and DFT relaxed. No path to that product was calculated. This case's series take this value. Its route or site, before it relaxed: with the oxygen entering the bond. In it Si112 is bonded to O98, O127, C117 and C121; C113 is bonded to H114, H116, H115 and O127; O127 is bonded to C113 and Si112.", "eV": {"r²SCAN+rVV10": -3.09, "HSE06-D3(BJ)": -3.16, "rev-vdW-DF2": -2.93, "RPBE": -2.64, "ωB97M-V": -3.68}, "agreement": "The slab's 4 methods with dispersion agree on the sign, and span 0.75 eV, or 24% of r²SCAN+rVV10's value. RPBE, without dispersion, has the same sign as r²SCAN+rVV10."}, {"quantity": "reaction energy before anything leaves", "definition": "The energy of the path's end less that of the reactants apart.", "eV": {"r²SCAN+rVV10": -3.19, "CCSD(T) on a cluster": -3.79, "HSE06-D3(BJ)": -3.27, "rev-vdW-DF2": -3.01, "RPBE": -2.57, "ωB97M-V": -3.77}, "agreement": "The slab's 4 methods with dispersion agree on the sign, and span 0.76 eV, or 24% of r²SCAN+rVV10's value. RPBE, without dispersion, has the same sign as r²SCAN+rVV10.", "zero_point_term_to_add_eV": {"r²SCAN+rVV10": 0.03}}, {"quantity": "desorption energy of what leaves", "definition": "The energy of the products apart less that of the path's end. It includes the surface's relaxation afterwards, and no barrier to it was searched for.", "eV": {"r²SCAN+rVV10": 0.15, "CCSD(T) on a cluster": 0.16, "HSE06-D3(BJ)": 0.16, "rev-vdW-DF2": 0.13, "RPBE": -0.1, "ωB97M-V": 0.16}, "agreement": "The slab's 4 methods with dispersion agree on the sign, and span 0.03 eV, or 20% of r²SCAN+rVV10's value. RPBE, without dispersion, has the opposite sign to r²SCAN+rVV10.", "zero_point_term_to_add_eV": {"r²SCAN+rVV10": -0.02}}], "rate_constants": {"about": "log₁₀ of rates in s⁻¹ over one saddle at one site, by harmonic transition-state theory. Each takes its method's energies, and r²SCAN+rVV10's quantum vibrations of the atoms that the zero-point terms cover, with those under 50 cm⁻¹ raised to that. The spread is that of the methods with dispersion. It isn't the whole error, since tunnelling, other paths, anharmonic motion and the other atoms' entropy are left out. None is given where a barrier is too low for the theory, or from a molecule that the method binds by under 3kT. They haven't been checked against measurements, and aren't rates of growth or etching.", "tables": [{"of": "From the gas over the saddle. It's for a free site and an ideal gas at 1 Torr, and holds while adsorbed molecules mostly desorb again. None is given where they would mostly fill the site.", "rates": [{"celsius": 100, "log10_per_second": {"r²SCAN+rVV10": -29.7, "CCSD(T) on a cluster": -31.0, "HSE06-D3(BJ)": -33.7, "rev-vdW-DF2": -28.3, "RPBE": -36.7, "ωB97M-V": -31.1}, "spread_in_decades": 5.4}, {"celsius": 200, "log10_per_second": {"r²SCAN+rVV10": -23.0, "CCSD(T) on a cluster": -24.0, "HSE06-D3(BJ)": -26.1, "rev-vdW-DF2": -21.9, "RPBE": -28.5, "ωB97M-V": -24.1}, "spread_in_decades": 4.2}, {"celsius": 300, "log10_per_second": {"r²SCAN+rVV10": -18.6, "CCSD(T) on a cluster": -19.4, "HSE06-D3(BJ)": -21.2, "rev-vdW-DF2": -17.7, "RPBE": -23.1, "ωB97M-V": -19.5}, "spread_in_decades": 3.5}, {"celsius": 400, "log10_per_second": {"r²SCAN+rVV10": -15.5, "CCSD(T) on a cluster": -16.2, "HSE06-D3(BJ)": -17.7, "rev-vdW-DF2": -14.7, "RPBE": -19.3, "ωB97M-V": -16.2}, "spread_in_decades": 3.0}]}, {"of": "From the path's start over the saddle. The molecule can desorb instead, so this doesn't rank gases by how readily they react.", "rates": [{"celsius": 100, "log10_per_second": {"r²SCAN+rVV10": -23.3, "CCSD(T) on a cluster": -24.9, "HSE06-D3(BJ)": -27.0, "rev-vdW-DF2": -21.0, "RPBE": null, "ωB97M-V": -24.9}, "spread_in_decades": 6.0}, {"celsius": 200, "log10_per_second": {"r²SCAN+rVV10": -15.9, "CCSD(T) on a cluster": -17.1, "HSE06-D3(BJ)": -18.8, "rev-vdW-DF2": -14.0, "RPBE": null, "ωB97M-V": -17.1}, "spread_in_decades": 4.8}, {"celsius": 300, "log10_per_second": {"r²SCAN+rVV10": -11.1, "CCSD(T) on a cluster": -12.1, "HSE06-D3(BJ)": -13.4, "rev-vdW-DF2": -9.5, "RPBE": null, "ωB97M-V": -12.0}, "spread_in_decades": 3.9}, {"celsius": 400, "log10_per_second": {"r²SCAN+rVV10": -7.6, "CCSD(T) on a cluster": -8.5, "HSE06-D3(BJ)": -9.6, "rev-vdW-DF2": -6.3, "RPBE": null, "ωB97M-V": -8.5}, "spread_in_decades": 3.3}]}, {"of": "Backwards from the path's end over the saddle. The molecule can desorb instead, so this doesn't rank gases by how readily they react.", "rates": [{"celsius": 100, "log10_per_second": {"r²SCAN+rVV10": -63.3, "CCSD(T) on a cluster": -72.8, "HSE06-D3(BJ)": -68.4, "rev-vdW-DF2": -59.6, "RPBE": null, "ωB97M-V": -72.6}, "spread_in_decades": 13.2}, {"celsius": 200, "log10_per_second": {"r²SCAN+rVV10": -47.8, "CCSD(T) on a cluster": -55.2, "HSE06-D3(BJ)": -51.8, "rev-vdW-DF2": null, "RPBE": null, "ωB97M-V": -55.1}}]}]}, "states": {"about": "All of these are r²SCAN+rVV10's, unless a key names another method. An atom's number is its place in the cell, and a bonded neighbour is any atom within about 1.3 times the sum of the covalent radii, which at a saddle can be a mere contact. Energies count from the surface before the step, with any arriving gas far away. An imaginary wavenumber is from DFT's curvature along a direction that the optimiser's model gave, so its size is a lower limit. Stiff vibrations are the harmonic ones above 1300 cm⁻¹, of the atoms around the reacting bonds alone. A slab's gap and edges are those of the whole thin slab at its k-points, surface states and underside included, so they aren't the material's own. Where a molecule has no bound empty level, its LUMO is a state of its box. The dipole is the whole cell's, and is positive where its positive end is on top.", "in_order": [{"state": "the surface before the step", "is": "a minimum", "lengths_Å": {"Si112–C121": 1.86}, "bonded_neighbours_Å": {"Si112": "O98 1.67, C121 1.86, C117 1.86, C113 1.86", "C121": "H124 1.09, H122 1.09, H123 1.09, Si112 1.86"}, "bader_charges_e": {"Si112": 3.05, "C121": -0.76}, "gap_eV": {"r²SCAN+rVV10": 5.97, "HSE06-D3(BJ)": 6.82}, "band_edges_from_the_vacuum_eV": {"r²SCAN+rVV10": {"highest_filled": -7.32, "lowest_empty": -1.35}, "HSE06-D3(BJ)": {"highest_filled": -7.99, "lowest_empty": -1.17}}, "dipole_e_Å": 0.13}, {"state": "the arriving gas", "is": "a molecule of N₂O", "lengths_Å": {"O127–N126": 1.18}, "stiff_vibrations_per_cm": [1339, 2343], "bonded_neighbours_Å": {"N126": "N125 1.13, O127 1.18", "O127": "N126 1.18"}, "bader_charges_e": {"N126": 0.17, "O127": -0.36}, "homo_lumo_gap_eV": {"r²SCAN+rVV10": 7.43, "HSE06-D3(BJ)": 8.63}}, {"state": "the path's start", "is": "a minimum", "energy_eV": -0.31, "lengths_Å": {"Si112–O127": 3.88, "C121–O127": 3.62, "Si112–C121": 1.86, "O127–N126": 1.19}, "bonded_neighbours_Å": {"Si112": "O98 1.67, C121 1.86, C113 1.86, C117 1.86", "C121": "H122 1.09, H123 1.09, H124 1.09, Si112 1.86", "N126": "N125 1.12, O127 1.19", "O127": "N126 1.19"}, "bader_charges_e": {"Si112": 3.05, "C121": -0.75, "N126": 0.17, "O127": -0.41, "sum over the atoms from the gas": 0.0}, "gap_eV": {"r²SCAN+rVV10": 5.85, "HSE06-D3(BJ)": 6.91}, "dipole_e_Å": 0.21}, {"state": "the saddle", "is": "a saddle", "energy_eV": 2.35, "lengths_Å": {"Si112–O127": 2.01, "C121–O127": 2.14, "Si112–C121": 2.02, "O127–N126": 1.54}, "angles_deg": {"C121–Si112–O127": 64, "N126–O127–Si112": 129, "Si112–C121–O127": 58, "N126–O127–C121": 167}, "imaginary_wavenumber_per_cm": 812, "bonded_neighbours_Å": {"Si112": "O98 1.66, O127 2.01, C117 1.86, C113 1.89, C121 2.02", "C121": "H122 1.08, H123 1.09, H124 1.09, Si112 2.02", "N126": "N125 1.11, O127 1.54", "O127": "N126 1.54, Si112 2.01"}, "bader_charges_e": {"Si112": 3.05, "C121": -0.52, "N126": 0.08, "O127": -0.59}, "gap_eV": {"r²SCAN+rVV10": 2.55, "HSE06-D3(BJ)": 3.53}, "dipole_e_Å": 0.26}, {"state": "the path's end", "is": "a minimum", "energy_eV": -3.19, "lengths_Å": {"Si112–O127": 1.66, "C121–O127": 1.43, "Si112–C121": 2.7, "O127–N126": 3.65}, "bonded_neighbours_Å": {"Si112": "O98 1.63, O127 1.66, C117 1.85, C113 1.85", "C121": "H122 1.09, H123 1.09, H124 1.09, O127 1.43", "N126": "N125 1.09", "O127": "C121 1.43, Si112 1.66"}, "bader_charges_e": {"Si112": 3.15, "C121": 0.55, "N126": 0.0, "O127": -1.4}, "gap_eV": {"r²SCAN+rVV10": 5.8, "HSE06-D3(BJ)": 6.86}, "dipole_e_Å": 0.41}, {"state": "the surface after the step", "is": "a minimum", "lengths_Å": {"Si112–O127": 1.66, "C121–O127": 1.42, "Si112–C121": 2.7}, "bonded_neighbours_Å": {"Si112": "O98 1.63, O127 1.66, C117 1.85, C113 1.85", "C121": "H122 1.09, H123 1.09, H124 1.09, O127 1.42", "O127": "C121 1.42, Si112 1.66"}, "bader_charges_e": {"Si112": 3.15, "C121": 0.55, "O127": -1.41}, "gap_eV": {"r²SCAN+rVV10": 5.95, "HSE06-D3(BJ)": 6.83}, "band_edges_from_the_vacuum_eV": {"r²SCAN+rVV10": {"highest_filled": -6.98, "lowest_empty": -1.04}, "HSE06-D3(BJ)": {"highest_filled": -7.71, "lowest_empty": -0.89}}, "dipole_e_Å": 0.43}, {"state": "the leaving gas", "is": "a molecule of N₂", "stiff_vibrations_per_cm": [2430], "bonded_neighbours_Å": {"N126": "N125 1.09"}, "bader_charges_e": {"N126": 0.0}, "homo_lumo_gap_eV": {"r²SCAN+rVV10": 9.16, "HSE06-D3(BJ)": 10.84}}]}, "structures": {"about": "Positions in Å of the reacting groups and the atoms that hold them, with the vacuum along +z. The slab is periodic in its plane, so two bonded atoms may be printed a cell apart. The minima and saddles are r²SCAN+rVV10's.", "the path's start": "O98 1.26 11.20 13.87; Si112 0.91 10.66 15.41; C113 -0.22 9.19 15.31; C117 2.52 10.20 16.22; C121 0.07 12.06 16.30; H122 0.72 12.93 16.44; H123 -0.26 11.75 17.29; H124 -0.82 12.39 15.75; N125 5.10 14.95 15.13; N126 4.17 14.38 15.40; O127 3.19 13.79 15.70", "the saddle": "O98 1.34 11.30 13.81; Si112 1.04 11.03 15.42; C113 -0.25 9.64 15.37; C117 2.45 10.23 16.35; C121 -0.25 12.33 16.25; H122 -0.12 13.36 16.57; H123 -0.54 11.73 17.11; H124 -1.01 12.30 15.46; N125 4.20 13.49 16.41; N126 3.26 13.29 15.85; O127 1.79 12.85 15.81", "the path's end": "O98 1.30 11.29 13.78; Si112 1.13 11.33 15.40; C113 -0.67 11.17 15.83; C117 2.19 10.05 16.21; C121 1.82 13.29 17.12; H122 1.95 14.37 17.10; H123 2.69 12.83 17.58; H124 0.92 13.07 17.70; N125 4.82 14.41 16.03; N126 4.63 14.87 15.06; O127 1.68 12.85 15.77"}, "run_times": ["search for the lowest product with the learned potential PET-MAD and D3(BJ), 2 runs (127 to 134 atoms): 604 to 1,051 s each on 16 vCPUs (AMD EPYC).", "first guesses at the step's saddles with the learned potential PET-MAD and D3(BJ), 2 runs (127 to 134 atoms): 273 to 414 s each on 16 vCPUs (AMD EPYC, Intel Xeon).", "relaxations with a learned potential, and not DFT, 3 runs (124 to 127 atoms): 37 to 56 s each on one shared H100.", "checks of the proposed structures with the learned potential PET-MAD and D3(BJ), 3 runs (127 to 134 atoms): 36 to 286 s each on 8 vCPUs (AMD EPYC).", "r²SCAN+rVV10 relaxation in our DFT code, with the learned potential PET-MAD choosing the steps, 15 runs (112 to 127 atoms): 32 to 144 s each on 16 vCPUs (AMD EPYC).", "r²SCAN+rVV10 single point in our DFT code, with a search for lower electronic states, 18 runs (112 to 127 atoms): 43 to 103 s each on 16 vCPUs (AMD EPYC, Intel Xeon).", "r²SCAN+rVV10 relaxation of a molecule in our DFT code, with the learned potential PET-MAD choosing the steps, 3 runs (2 to 22 atoms): 20 to 37 s each on 8 vCPUs (AMD EPYC, Intel Xeon).", "r²SCAN+rVV10 single point of a molecule in our DFT code, with a search for lower electronic states, 3 runs (2 to 22 atoms): 21 to 52 s each on 8 vCPUs (AMD EPYC, Intel Xeon).", "search for the step's paths with the learned potential PET-MAD and D3(BJ) (127 atoms): 3,338 s on 16 vCPUs (Intel Xeon).", "searches for saddles and their ends with a learned potential, and not DFT, 3 runs (127 atoms): 37 to 286 s each on one shared H100.", "turning groups about their bonds, with no energies: 3 s on 4 vCPUs (AMD EPYC).", "r²SCAN+rVV10 search for saddles and their ends in our DFT code, with the learned potential PET-MAD choosing the steps (127 atoms): 1,855 s on 16 vCPUs (AMD EPYC).", "rev-vdW-DF2 single point in our DFT code, with a search for lower electronic states, 2 runs (124 to 125 atoms): 71 to 79 s each on 16 vCPUs (AMD EPYC).", "RPBE single point in our DFT code, with a search for lower electronic states, 2 runs (124 to 125 atoms): 34 to 35 s each on 16 vCPUs (AMD EPYC).", "HSE06-D3(BJ) single point in our DFT code, with a search for lower electronic states, 2 runs (124 to 125 atoms): 16 to 19 s each on one H200.", "ωB97M-V single point in our DFT code, with a search for lower electronic states, 2 runs (124 to 125 atoms): 26 to 34 s each on one H200.", "rev-vdW-DF2 single point of a molecule in our DFT code, with a search for lower electronic states, 2 runs (2 to 3 atoms): 18 to 21 s each on 8 vCPUs (AMD EPYC, Intel Xeon).", "RPBE single point of a molecule in our DFT code, with a search for lower electronic states, 2 runs (2 to 3 atoms): 10 to 11 s each on 8 vCPUs (Intel Xeon).", "HSE06-D3(BJ) single point of a molecule in our DFT code, with a search for lower electronic states, 2 runs (2 to 3 atoms): 17 to 22 s each on 8 vCPUs (AMD EPYC).", "ωB97M-V single point of a molecule in our DFT code, with a search for lower electronic states, 2 runs (2 to 3 atoms): 44 to 65 s each on 8 vCPUs (Intel Xeon).", "rev-vdW-DF2 single points on 4 structures in our DFT code, with a search for lower electronic states (127 atoms): 233 s on 16 vCPUs (AMD EPYC).", "RPBE single points on 4 structures in our DFT code, with a search for lower electronic states (127 atoms): 140 s on 16 vCPUs (AMD EPYC).", "HSE06-D3(BJ) single points on 4 structures in our DFT code, with a search for lower electronic states (127 atoms): 67 s on one H200.", "ωB97M-V single points on 4 structures in our DFT code, with a search for lower electronic states (127 atoms): 122 s on one H200.", "r²SCAN+rVV10 force constants by finite differences in our DFT code, 5 runs (124 to 127 atoms): 893 to 1,199 s each on 16 vCPUs (AMD EPYC).", "r²SCAN+rVV10 force constants by finite differences in our DFT code, 2 runs (2 to 3 atoms): 38 to 64 s each on 8 vCPUs (AMD EPYC).", "single points of a molecule or a capped cluster in HSE06-D3(BJ), ωB97M-V, r²SCAN+rVV10, in a triple-zeta basis, in our DFT code, 7 runs (2 to 18 atoms): 6 to 19 s each on 8 vCPUs (AMD EPYC).", "CCSD(T) of a molecule or a capped cluster in a triple-zeta basis, with MP2 in a quadruple-zeta one, in our DFT code, 3 runs (2 to 15 atoms): 10 to 111 s each on 8 vCPUs (AMD EPYC, Intel Xeon).", "CCSD(T) of a molecule or a capped cluster in a triple-zeta basis, with MP2 in a quadruple-zeta one, in our DFT code, 4 runs (16 to 18 atoms): 51 to 83 s each on 16 vCPUs (AMD EPYC, Intel Xeon)."]}